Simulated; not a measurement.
{"material": "amorphous B₃₀Y₂₆Zr₂₄Si₂₀ oxide", "nominal_atomic_percent": {"B": 11.03, "O": 63.24, "Si": 7.35, "Y": 9.56, "Zr": 8.82}, "how_its_cells_were_made": "The learned potential PET-MAD-S 1.6 cooled 6 melts of about 99 atoms (starting temperature 3900 to 4400 K) at 110 to 120 K/ps, with its pressure corrected to DFT's, to 45% of their starting temperature, and then to 300 K in a few ps. VASP, in r²SCAN+rVV10 without spin, then relaxed each glass's atoms and volume at 0 K. Springs kept the hot anions from pairing. So fast a quench leaves more disorder than a real glass has, and the composition may really crystallise or unmix.", "cell": "Number 3 of 6. One cell's values scatter about the glass's.", "atoms_in_the_cell": {"B": 10, "O": 62, "Si": 8, "Y": 10, "Zr": 8}, "structure": {"method": "A learned potential's quench, last relaxed in r²SCAN+rVV10 by our DFT code.", "cubic_cell_side_angstrom": 10.744, "positions_angstrom": {"B": [[8.78, 10.15, 1.66], [6.29, 2.35, 2.67], [1.14, 5.3, 4.42], [5.05, 6.6, 1.29], [4.66, 1.19, 1.47], [5.76, 6.49, 9.47], [6.91, 9.3, 8.36], [2.43, 3.17, 4.1], [3.1, 1.36, 10.04], [5.88, 4.51, 5.47]], "O": [[10.46, 2.89, 3.04], [8.48, 0.7, 1.32], [4.51, 10.72, 5.55], [4.22, 2.27, 7.03], [6.63, 9.36, 4.51], [8.07, 3.63, 10.12], [3.97, 0.57, 9.35], [0.63, 0.3, 4.5], [8.53, 9.05, 0.9], [2.53, 6.94, 7.65], [6.14, 5.82, 5.71], [5.0, 1.76, 2.71], [10.26, 7.62, 8.25], [10.32, 2.67, 8.85], [7.02, 2.18, 3.8], [2.55, 9.08, 10.58], [5.55, 0.33, 0.92], [4.58, 7.91, 0.99], [9.41, 10.0, 2.9], [1.17, 10.32, 1.68], [3.56, 1.63, 0.8], [9.11, 2.08, 5.9], [0.89, 4.92, 8.34], [1.66, 4.02, 4.94], [3.88, 5.8, 1.61], [8.56, 7.07, 5.84], [5.01, 4.04, 4.56], [7.72, 1.86, 8.21], [1.73, 0.85, 10.15], [2.03, 6.4, 4.89], [3.06, 2.06, 4.68], [2.33, 7.99, 2.79], [4.99, 7.54, 9.07], [10.57, 5.47, 5.23], [8.96, 4.72, 7.69], [7.76, 8.33, 8.79], [8.54, 6.24, 3.4], [0.98, 3.87, 0.67], [9.13, 10.58, 7.32], [4.37, 7.59, 4.82], [0.49, 7.45, 0.7], [6.45, 3.54, 6.3], [1.55, 9.95, 7.29], [1.25, 1.78, 6.8], [2.97, 2.76, 9.49], [5.79, 5.96, 10.71], [2.5, 3.39, 2.8], [8.95, 6.16, 10.0], [0.01, 9.83, 10.04], [2.6, 5.79, 10.12], [10.51, 7.92, 4.47], [6.6, 10.33, 9.15], [6.11, 6.45, 2.22], [5.49, 3.23, 9.22], [6.15, 9.05, 7.11], [6.49, 5.89, 8.41], [2.18, 9.02, 4.96], [6.63, 3.03, 1.54], [3.65, 4.71, 7.94], [0.81, 5.36, 3.02], [9.61, 4.61, 1.3], [6.83, 0.7, 6.09]], "Si": [[1.37, 10.17, 0.11], [5.99, 10.05, 5.78], [2.86, 7.67, 4.29], [2.34, 5.58, 8.54], [0.2, 4.12, 2.13], [8.26, 1.09, 6.88], [9.54, 6.61, 4.59], [4.1, 3.12, 8.38]], "Y": [[3.15, 3.87, 0.86], [0.21, 0.61, 8.37], [9.21, 1.4, 3.7], [7.56, 5.08, 1.22], [0.89, 8.02, 6.63], [0.02, 3.56, 6.66], [4.67, 6.88, 6.98], [7.13, 1.46, 10.47], [6.63, 7.28, 4.09], [4.76, 9.54, 10.22]], "Zr": [[8.55, 6.72, 7.81], [9.72, 8.04, 10.37], [10.14, 4.27, 9.95], [5.14, 2.1, 5.22], [2.53, 7.26, 0.87], [7.23, 3.81, 8.26], [2.24, 0.41, 5.79], [0.62, 9.43, 3.36]]}}, "density": {"method": "The volume that VASP's r²SCAN+rVV10 gave after the learned potential's quench.", "known_error": "It was 4% from the measured density (root mean square) in 45 oxide glasses and dense films.", "g_per_cm3": 3.94}, "thermal_conductivity": {"method": "Calculated by the harmonic theory of Allen and Feldman, in r²SCAN+rVV10 without spin, by our plane-wave PAW DFT code. That relaxed the cell's atoms again at its volume, to 0.003 eV/Å, and found its force constants by perturbation theory, at 500 eV and Γ. They were interpolated to 4×4×4 wavevectors, with the long-ranged forces of the Born charges. A mode's diffusivity sums its couplings to the others by the heat flux, and we gave that sum's delta function a Gaussian's standard deviation of 1.3 meV, which is four spacings of the lower half of the modes. The modes have Bose–Einstein statistics, and the structure is frozen at every temperature. Anharmonicity, the long free paths of sound waves, any electrons' heat and a film's interfaces are left out.", "known_error": "It usually reads low, and it failed its check on films. For about 55 bulk oxide glasses at room temperature, it gave a median 0.8 of the measured value, and 0.65 to 1.1 for eight in ten. About a quarter of those were measured as diffusivities, which we multiplied by our own heat capacities. For 19 oxide and nitride films the median was 0.8 too, but that range was 0.5 to 1.6, and it predicted the changes between one laboratory's films no better than assuming none. In–Zn and In–Ga–Zn oxides read 0.45 to 0.75, and no oxide of Hf or Zr could be checked. Other temperatures are nearly unchecked, and the cold values can be much lower still, as Si₃N₄'s was at 100 K.", "at_300_k_w_per_m_k": 0.69, "along_x_y_and_z_at_300_k_w_per_m_k": [0.693, 0.718, 0.66], "by_temperature_w_per_m_k": {"100 K": 0.377, "150 K": 0.504, "200 K": 0.588, "250 K": 0.647, "300 K": 0.69, "400 K": 0.747, "500 K": 0.782, "600 K": 0.805}}, "dielectric_response": {"method": "Perturbation theory in r²SCAN+rVV10 by our DFT code, on a shifted 2×2×2 mesh, with the ions' part from the harmonic modes at Γ. One soft mode can dominate that part in a cell.", "known_error": "These weren't themselves checked against measurements. In 356 oxide cells both constants were a median 2% above those of a method in VASP, whose static constant erred by about 25% against measured oxides. That one was 1.6 to 1.8 times too high for five of nine films with much La or Zr, and only 0.4 to 0.6 of the four highest measured constants, those of Nb₂O₅, SrTa₂O₆, LaLuO₃ and a bismuth borate.", "electronic_dielectric_constant": 3.26, "static_dielectric_constant": 11.8, "mean_born_charges_e": {"B": 2.4, "O": -2.04, "Si": 3.4, "Y": 3.77, "Zr": 4.73}}, "run_times": ["r²SCAN+rVV10 relaxation, perturbation theory with a field and Allen–Feldman sums in our DFT code (98 atoms): 494 s on 16 vCPUs (AMD EPYC)."]}